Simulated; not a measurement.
{"formula": "MnRh4AuGa2", "space_group": "P4/mmm", "property": "plasma frequency and Fermi velocity", "method": {"name": "r²SCAN", "program": "The DFT code and BoltzTraP2 26.3.1", "known_error": "In our tests on 28 metals, its plasma frequencies missed the measured ones by 13% in the median and were mostly too high, most of all in the magnets Fe and FeSn, at 1.7 and 2.6 times the measured."}, "notes": ["BoltzTraP2 interpolated the bands from 432 irreducible k-points. The sums over the Fermi surface are at 300 K, without spin–orbit coupling. The plasma frequency is Drude's, unscreened. All electrons are taken to have one mean free path λ, which isn't calculated. Correlations that make electrons heavier are left out.", "These are the figures of the magnetic order that is given, and can change much with that order.", "The remaining notes are on the crystal's structure and ground state.", "r²SCAN can give a metal moments that are too large, or that the real one lacks, and can choose the wrong order."], "caution": "The crystal's structure or ground state is in some doubt; see the notes after the results.", "values": {"plasma_frequency_eV": 4.25, "rms_fermi_velocity_1e5_m_per_s": 4.11, "resistivity_times_mean_free_path_1e-16_ohm_m2": 13.7, "lowest_plasma_frequency_eV": 3.79, "highest_plasma_frequency_eV": 4.46, "resistivity_times_mean_free_path_along_best_axis_1e-16_ohm_m2": 12.1, "resistivity_times_mean_free_path_along_worst_axis_1e-16_ohm_m2": 18.7, "spin_polarisation_of_current_percent": 31}, "structure": {"cell": {"a": 4.287, "c": 6.204}, "sites": [["Mn", "1a", 0, 0, 0], ["Rh", "4i", 0, 0.5, 0.2398], ["Au", "1d", 0.5, 0.5, 0.5], ["Ga", "1b", 0, 0, 0.5], ["Ga", "1c", 0.5, 0.5, 0]], "relaxed_in": "r²SCAN", "starting_structure": "a calculated one from the Open Quantum Materials Database"}, "ground_state": {"method": "r²SCAN", "program": "dft", "energy_above_hull_meV_per_atom": 102, "magnetic_order": "ferromagnetic", "kind_of_order_is_decided_in_this_method": false}, "notes_on_the_results": {"notes": ["The plasma frequency is 4.46 eV in the ab plane and 3.79 along c, with a root mean square of 4.25.", "The resistivity times λ is 12.1 × 10⁻¹⁶ Ω m² in the ab plane and 18.7 along c, with a harmonic mean of 13.7.", "The mean plasma frequency is 3.44 eV for the majority spin and 2.49 eV for the minority spin, which add in squares. In these sums the two spins have 0.14 and 0.45 states per eV and atom, with root-mean-square velocities of 6.88 and 2.76 × 10⁵ m/s. With one relaxation time, the current's spin polarisation is 31%, in favour of the majority spin.", "The remaining notes are on the crystal's structure and ground state.", "The magnetic order is undecided, since the lowest states are too close to rank with confidence."]}, "run_times": {"this_property": ["r²SCAN single point with band energies, 5 runs (8 atoms, 768 k-points, spin-polarised): from 12 s (bands at 75 k-points) to 27 s (bands at 320 k-points) on 16 vCPUs (AMD EPYC), summing to 1.7 min.", "BoltzTraP2, band interpolation and Boltzmann transport, 3 runs (8 atoms, 14 bands): from 15 s (168 irreducible k-points) to 27 s (75 irreducible k-points) on 4 vCPUs (AMD EPYC), summing to 61 s.", "Together these used 31 vCPU-minutes."]}}